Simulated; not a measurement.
{"formula": "CaCoSi2O6", "space_group": "C2/c", "property": "quasiparticle band gap", "method": {"name": "G₀W₀ from r²SCAN, without phonons or spin–orbit coupling, but for the values that name the coupling", "program": "VASP 6.6.1", "known_error": "In our tests on 16 magnetic insulators of 3d metals, G₀W₀ from r²SCAN missed the measured gap, mostly an optical one, by 0.35 eV on average and by 1.1 at worst, and was usually too narrow."}, "notes": ["The d orbitals of Co are filled as in the ground state, but neither r²SCAN nor G₀W₀ has a U.", "Whether the gap is direct is judged in the zone of the magnetic cell, which is twice as large as the crystal's primitive cell and folds its bands.", "Excitations within a partly filled d shell can absorb light far below this gap.", "VASP gives the quasiparticle levels, in the ground state's magnetic order, and our own scripts extrapolate them in k-points and basis and interpolate them between k-points.", "The remaining notes are on the crystal's structure and ground state.", "r²SCAN+U can choose the wrong magnetic order, or give one to a crystal that really has none."], "caution": "Some of these results are doubtful; see the notes after them.", "values": {"band_gap_eV": 4.41, "gap_type": "indirect, but nearly direct", "least_direct_gap_eV": 4.42, "numerical_error_eV": 0.18, "band_gap_with_spin_orbit_eV": 4.4, "band_gap_in_r²SCAN_eV": 1.68, "quasiparticle_weight_at_valence_top": 0.71, "quasiparticle_weight_at_conduction_bottom": 0.69}, "structure": {"cell": {"a": 9.813, "b": 8.951, "c": 5.262, "beta": 105.63}, "sites": [["Ca", "4e", 0, 0.2017, 0.25], ["Co", "4e", 0, 0.5928, 0.25], ["Si", "8f", 0.2129, 0.0927, 0.768], ["O", "8f", 0.1173, 0.4107, 0.1469], ["O", "8f", 0.1388, 0.249, 0.6766], ["O", "8f", 0.1497, 0.0186, 0.004]], "relaxed_in": "r²SCAN+U (U = 2.3 eV on Co)", "starting_structure": "a measured one from the Crystallography Open Database"}, "ground_state": {"method": "r²SCAN+U", "program": "our DFT code", "energy_above_hull_meV_per_atom": 0, "band_gap_eV": 3.65, "magnetic_order": "antiferromagnetic"}, "notes_on_the_results": {"notes": ["Other k-points, in another valley or along a flat band, lie so near an edge in energy that whether the gap is direct is too close to tell.", "By their charge within the atoms' spheres, the states at the top are 84% Co d, and those at the bottom 85% Co d. In these runs r²SCAN's own gap is 1.68 eV. The electrons' permittivity ε∞, in the RPA on r²SCAN's orbitals, is 3.0 on the finest mesh. The quasiparticles' weights Z are 0.71 at the top and 0.69 at the bottom.", "Convergence: meshes of 2 and 8 k-points, with the screening and the empty bands cut off at 100 eV, put the two edge states 4.88 eV apart. Extrapolating the mesh changes that by 0.00 eV, and extrapolating the basis by −0.47 eV. These steps are numerical, and only their sum is G₀W₀'s gap. The basis's effect was found on a coarse mesh, in the chemical cell with parallel spins, with cutoffs of up to 370 eV, and carried to these states by a fit on their orbitals. The gap's numerical error is about ±0.18 eV, mostly from the basis.", "With spin–orbit coupling and the spins along c, the gap is 4.40 eV. The shifts are those of like states in self-consistent r²SCAN+U, at the edges' k-points and others near them in energy. That run has a U of 4 eV, starts from the collinear filling of the d orbitals, and tries no other."]}, "run_times": {"this_property": ["VASP, G₀W₀@r²SCAN quasiparticle energies with ground states in r²SCAN+U and r²SCAN, 2 runs (2 k-points, 100 eV screening cutoff, spin-polarised): 4.3 min (20 atoms, 576 bands) and 18 min (40 atoms, 1,152 bands) on 16 vCPUs.", "VASP, G₀W₀@r²SCAN quasiparticle energies with ground states in r²SCAN+U and r²SCAN, 3 runs (spin-polarised): from 19 min (20 atoms, 2 k-points, 2,176 bands, 260 eV screening cutoff) to 2.0 h (40 atoms, 2×2×2 k-mesh, 1,152 bands, 100 eV screening cutoff) on 32 vCPUs (AMD EPYC), summing to 3.3 h.", "VASP, r²SCAN+U band energies with and without spin–orbit coupling, including ground states in r²SCAN+U and r²SCAN (40 atoms, 2 k-points, spin-polarised): 58 min on 16 vCPUs (Intel Xeon).", "Together these used 127 vCPU-hours."]}}